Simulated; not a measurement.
{"material": "amorphous La₄₄W₃₀Nb₂₆ oxide", "family": "optical oxide films and glasses", "design": {"base": "La", "second": "Nb", "second_percent": 26, "third": "W", "third_percent": 30, "fourth": null, "fourth_percent": 0}, "nominal_atomic_percent": {"La": 13.71, "Nb": 8.1, "O": 68.85, "W": 9.35}, "method": "One cell of this glass, which learned potentials quenched from the melt and DFT then relaxed. One cell's values scatter about the glass's. Springs kept the hot anions from pairing. So fast a quench leaves more disorder than a real glass has, and the composition may really crystallise or unmix. VASP then calculated the cells in r²SCAN+rVV10 at one k-point, without spin. A cell counts as relaxed if no force is over 0.15 eV/Å. A learned potential proposes how the ions follow a strain or a field, and directions in which it slides are pinned. That can leave one cell's modulus a fifth too high. The moduli are Voigt's averages, an upper bound. Neighbours are counted within 1.32 times the cation's usual distance to its three nearest anions, and their means are over the cations. The mean bond length averages each kind of bond's median. The formation energy is from the elements' crystals and molecules, whose runs had their own cutoff and k-meshes, with no correction. The electrons' responses are plain r²SCAN's. The spectrum is of independent electrons on a finer mesh, with the empty bands raised by HSE06's shift. Tauc's line is fitted where α is 30,000 to 200,000 per cm, and no gap is given where it ends well below the cells' lowest transitions. The index is at 633 nm, from ε∞ in a finite field, with that spectrum's dispersion.", "check_against_measurements": {"summary": "Against measurements on dense films and bulk glasses of oxides and oxynitrides, this method's mean error, and its root-mean-square error in a change, were: density 1% low and 5% (45 cases); Young's modulus 18% low and 21% (29 cases); index 1% high and 3% (34 cases); dielectric constant κ 3% low and 37% (76 cases); Tauc gap 13% low and 23% (31 cases, and 1 with no value). Over amorphous materials of all sorts, they were 1% high and 2% for 50 bond lengths, and 1% high and 13% for 53 coordination numbers. No formation energy or thermal conductivity was compared.", "properties": {"density": {"bar": "met", "least_change_taken_as_resolved": "12%"}, "Young's modulus": {"bar": "missed, with an error in a change of 21% (23% among films), against a bar of 11% and 64% for predicting no change", "least_change_taken_as_resolved": "26%"}, "refractive index": {"bar": "missed, with an error in a change of 4.1% among films, against a bar of 3.5% and 19% for predicting no change", "least_change_taken_as_resolved": "7%"}, "dielectric constant κ": {"bar": "missed, with an error in a change of 37% (45% among films), against a bar of 15% and 90% for predicting no change", "least_change_taken_as_resolved": "57%"}, "Tauc gap": {"bar": "missed, with an error in a change of 23%, against a bar of 9% and 39% for predicting no change", "least_change_taken_as_resolved": "26%"}, "mean bond length": {"bar": "missed, with an error in a change of 2.7% among films, against a bar of 2% and 22% for predicting no change", "least_change_taken_as_resolved": "4%"}, "mean coordination number": {"bar": "missed, with an error in a change of 13% (15% among films), against a bar of 10% and 69% for predicting no change", "least_change_taken_as_resolved": "17%"}}}, "known_limit": "In the comparison with measurements, five of nine films with much La or Zr had a calculated κ of 1.6 to 1.8 times the measured one, though two of LaLuO₃ had a third too little. So a rise in κ that comes from adding either may not be real.", "doubts": [], "atoms_in_the_cell": {"La": 14, "Nb": 8, "O": 71, "W": 10}, "density_g_per_cm3": 5.959, "youngs_modulus_gpa": 55.103, "mean_coordination": 6.375, "mean_bond_length_angstrom": 2.225, "formation_energy_ev_per_atom": -3.065, "static_dielectric_constant": 15.874, "refractive_index": 2.015, "tauc_gap_ev": 4.578, "bulk_modulus_gpa": 53.44, "shear_modulus_gpa": 20.744, "electronic_dielectric_constant": 3.899, "hse06_gap_between_levels_at_gamma_ev": 4.211, "failures": [], "structure_from_the_learned_potential": {"cubic_cell_side_angstrom": 11.878, "positions_angstrom": {"La": [[9.837, 10.172, 7.346], [0.431, 1.131, 6.875], [2.148, 1.923, 10.499], [4.521, 0.395, 5.456], [4.044, 10.548, 9.442], [0.663, 3.62, 1.837], [9.979, 9.276, 0.542], [7.405, 4.41, 9.645], [2.44, 9.905, 2.547], [0.913, 7.487, 7.888], [9.608, 0.836, 10.446], [8.828, 7.644, 4.131], [7.054, 3.745, 4.46], [4.412, 7.764, 4.956]], "Nb": [[8.374, 0.632, 2.325], [0.025, 0.252, 1.114], [6.2, 1.193, 11.122], [4.747, 3.77, 0.959], [10.977, 10.365, 4.102], [2.25, 10.141, 6.098], [3.799, 0.793, 1.478], [0.53, 10.391, 9.54]], "O": [[1.03, 10.099, 4.432], [4.772, 8.488, 2.328], [5.596, 8.934, 10.424], [11.765, 5.875, 6.304], [9.741, 3.432, 10.022], [4.245, 0.848, 10.979], [10.86, 11.535, 5.637], [11.093, 11.769, 8.75], [8.26, 8.488, 6.258], [2.465, 8.228, 6.226], [6.788, 9.012, 3.816], [11.535, 4.464, 3.82], [8.253, 8.044, 10.979], [8.811, 10.554, 10.716], [2.644, 4.266, 3.241], [0.039, 10.434, 2.138], [0.179, 1.431, 2.474], [3.505, 0.809, 3.242], [2.266, 0.293, 5.842], [3.208, 2.995, 8.321], [2.082, 0.058, 0.85], [1.989, 9.165, 9.473], [1.907, 11.832, 9.336], [2.482, 8.239, 0.679], [8.069, 5.45, 2.864], [7.72, 6.397, 8.345], [9.939, 6.894, 1.379], [5.534, 0.855, 7.777], [8.524, 0.448, 7.87], [0.528, 4.118, 11.23], [11.841, 1.461, 11.49], [5.298, 5.026, 8.7], [4.642, 10.898, 1.544], [4.021, 5.653, 1.016], [6.806, 11.518, 2.812], [3.608, 5.516, 5.618], [1.787, 3.223, 5.741], [10.819, 3.023, 6.289], [6.375, 11.339, 10.412], [9.749, 9.253, 2.872], [7.73, 1.014, 0.353], [0.799, 10.212, 7.258], [5.617, 4.053, 2.513], [2.459, 5.843, 8.542], [6.984, 1.337, 5.616], [0.42, 2.881, 8.78], [9.933, 0.076, 0.981], [5.889, 3.493, 11.386], [9.554, 11.75, 3.497], [5.433, 1.74, 1.195], [11.169, 8.996, 8.932], [8.004, 5.294, 11.807], [9.192, 5.154, 5.258], [8.155, 2.299, 3.03], [10.55, 8.957, 5.265], [6.689, 6.431, 5.617], [4.647, 2.922, 5.04], [11.333, 5.683, 9.077], [3.065, 2.694, 1.021], [3.804, 10.555, 7.164], [5.404, 8.115, 7.258], [7.21, 1.962, 9.673], [2.6, 7.346, 3.267], [10.17, 4.008, 1.288], [7.599, 9.216, 8.536], [7.399, 3.304, 7.348], [3.372, 4.204, 10.729], [1.138, 5.922, 1.314], [11.77, 10.552, 11.305], [7.215, 9.44, 1.015], [3.767, 10.042, 4.53]], "W": [[7.338, 9.39, 10.298], [9.041, 5.365, 1.348], [10.88, 4.592, 5.462], [11.411, 4.074, 9.77], [3.152, 3.956, 4.917], [2.656, 6.745, 1.579], [7.153, 1.512, 7.401], [7.035, 7.445, 7.09], [3.611, 4.574, 9.011], [6.081, 9.75, 2.308]]}}, "structure_relaxed_by_dft": {"cubic_cell_side_angstrom": 11.642, "positions_angstrom": {"La": [[9.558, 9.951, 7.26], [0.457, 1.2, 6.643], [1.983, 1.902, 10.403], [4.621, 0.184, 5.208], [4.001, 10.381, 9.225], [0.876, 3.678, 2.307], [9.826, 9.0, 0.539], [7.25, 4.472, 9.583], [2.298, 9.785, 2.421], [0.89, 7.368, 7.786], [9.309, 0.816, 10.193], [8.708, 7.379, 4.109], [6.888, 3.604, 4.598], [4.223, 7.34, 4.791]], "Nb": [[8.032, 0.526, 2.357], [11.5, 0.348, 1.107], [6.024, 1.251, 10.925], [4.767, 3.809, 1.082], [10.718, 10.151, 4.052], [2.236, 9.907, 5.952], [3.695, 0.831, 1.454], [0.521, 10.238, 9.359]], "O": [[1.012, 9.903, 4.35], [4.622, 8.104, 1.835], [5.362, 8.753, 10.368], [0.75, 5.357, 6.331], [9.493, 3.455, 9.934], [4.111, 0.847, 10.885], [10.631, 11.34, 5.564], [10.864, 11.571, 8.551], [7.904, 8.466, 6.063], [2.383, 7.978, 6.025], [6.492, 8.528, 3.602], [11.124, 4.984, 3.727], [7.98, 7.69, 10.799], [8.658, 10.219, 10.455], [3.003, 4.736, 3.535], [11.614, 10.276, 2.122], [0.058, 1.496, 2.483], [3.32, 0.66, 3.196], [2.308, 0.257, 5.718], [2.775, 3.223, 7.007], [1.928, 0.257, 0.794], [1.978, 9.016, 9.299], [1.884, 0.033, 9.083], [2.293, 8.208, 0.44], [8.255, 5.07, 3.241], [7.671, 6.313, 8.229], [9.713, 6.643, 1.452], [5.281, 0.93, 7.685], [8.286, 0.369, 7.812], [0.624, 3.994, 11.091], [11.391, 1.456, 11.194], [5.287, 4.87, 8.239], [4.457, 10.654, 1.415], [4.051, 5.585, 0.726], [6.46, 11.174, 2.942], [3.708, 5.263, 6.045], [1.431, 3.005, 4.745], [10.509, 3.07, 5.992], [6.249, 11.163, 10.178], [9.523, 9.045, 2.834], [7.514, 1.02, 0.378], [0.807, 9.963, 7.127], [5.668, 4.164, 2.594], [2.638, 6.025, 8.566], [6.852, 1.253, 5.566], [0.366, 2.866, 8.596], [9.591, 11.641, 1.009], [5.663, 3.417, 11.111], [9.239, 11.472, 3.528], [5.354, 1.765, 1.316], [10.908, 8.824, 8.84], [7.788, 4.869, 0.315], [9.6, 5.814, 5.908], [7.904, 2.208, 2.991], [10.365, 8.736, 5.244], [6.665, 6.152, 5.498], [4.49, 2.726, 4.832], [11.154, 5.656, 8.997], [3.038, 2.838, 1.155], [3.863, 10.239, 6.933], [5.176, 7.759, 7.079], [7.056, 2.013, 9.448], [2.48, 7.396, 3.048], [10.237, 3.771, 1.348], [7.284, 8.951, 8.398], [7.301, 3.285, 7.165], [3.322, 3.614, 9.596], [1.312, 5.788, 1.217], [11.556, 10.377, 11.138], [7.082, 9.387, 0.926], [3.801, 9.693, 4.297]], "W": [[7.123, 9.117, 10.189], [9.007, 5.013, 1.581], [10.947, 4.732, 5.501], [11.195, 4.032, 9.686], [3.048, 3.785, 5.076], [2.747, 6.785, 1.363], [6.954, 1.509, 7.374], [6.87, 7.266, 6.952], [3.541, 4.574, 8.118], [5.826, 9.427, 2.178]]}}, "run_times": ["melt and quench on the learned potential PET-MAD-S 1.6 (with VASP's single points, to correct its pressure), 6 runs (99 to 103 atoms): 7,924 to 17,764 s each on 4 vCPUs (AMD EPYC).", "r²SCAN+rVV10 relaxation in VASP, 6 runs (99 to 103 atoms): 3,011 to 10,565 s each on 16 vCPUs (AMD EPYC).", "r²SCAN response to a field in VASP, 4 runs (99 to 103 atoms): 4,484 to 6,219 s each on 16 vCPUs (AMD EPYC, Intel Xeon).", "r²SCAN+rVV10 force constants in VASP, 4 runs (99 to 103 atoms): 1,278 to 1,511 s each on 16 vCPUs (AMD EPYC).", "r²SCAN+rVV10 elastic constants in VASP, 6 runs (99 to 103 atoms): 1,664 to 3,647 s each on 16 vCPUs (AMD EPYC, Intel Xeon).", "HSE06 levels in VASP, 4 runs (99 to 103 atoms): 450 to 603 s each on 16 vCPUs (AMD EPYC).", "r²SCAN optical spectrum in VASP, 4 runs (99 to 103 atoms): 1,017 to 1,688 s each on 16 vCPUs (AMD EPYC, Intel Xeon).", "a step, with no result, 2 runs: 9,551 to 10,536 s each on 16 vCPUs (AMD EPYC, Intel Xeon)."]}